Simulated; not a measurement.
{"formula": "Zn2SnO4", "space_group": "P4_122", "property": "point defect", "of": {"defect": "interstitial Zn"}, "method": {"name": "HSE06 supercell at one k-point, with the atoms relaxed from where r²SCAN left them after a search in PBEsol, and corrected for its size, with r²SCAN's changes of energy in a larger supercell of 280 atoms", "program": "VASP 6.6.1, with our DFT code for the band gap and the permittivities, and pydefect 0.10.1 for the correction", "known_error": "This sort of defect wasn't checked systematically, but donors' levels deeper than 0.1 eV were 0.3 eV from measured ones on average, and anion vacancies' 0.5 eV; those tests had no larger supercell and no relaxation in the hybrid."}, "notes": ["Only its likeliest places were calculated, so a lower one may have been missed. Only the nearest neighbours are listed, so longer bonds may be left out.", "The remaining notes are on the crystal's structure and ground state.", "The gap of an oxide of Zn, Cd, In or tetravalent Sn in r²SCAN is often half the real one."], "caution": "Some of these results are doubtful; see the notes after them.", "values": {"host_band_gap_eV": 3.32, "stable_charges": [2, 1, 0], "further_charges_may_be_stable": true, "transition_levels": [{"charges": "+2/+1", "above_valence_band_eV": 3.21, "below_conduction_band_eV": 0.11, "kind": "shallow donor"}, {"charges": "+1/0", "above_valence_band_eV": 3.29, "below_conduction_band_eV": 0.03, "kind": "shallow donor"}]}, "structure": {"cell": {"a": 6.133, "c": 8.615}, "sites": [["Zn", "4a", 0, 0.2249, 0], ["Zn", "4c", 0.2538, 0.2538, 0.375], ["Sn", "4b", 0.5, 0.234, 0], ["O", "8d", 0.0102, 0.2554, 0.7561], ["O", "8d", 0.2574, 0.4776, 0.9901]], "relaxed_in": "r²SCAN", "starting_structure": "a calculated one from the Alexandria database"}, "ground_state": {"method": "r²SCAN", "program": "our DFT code", "energy_above_hull_meV_per_atom": 8, "magnetic_order": "none"}, "notes_on_the_results": {"notes": ["Charges from +2 to 0 were calculated, in a supercell of 112 atoms whose images lie 12.2 Å apart. There, at one mean-value k-point, away from Γ, VASP relaxed 19 defect structures with PBEsol, and then, with r²SCAN, the best at each charge that the defect held. A relaxation stops, often at its first step in the second functional, once it is predicted to gain under 4 meV more in the first or 8 meV in the second, and that gain is counted. One that runs out of steps may have up to 50 meV left. The size correction (after Kumagai and Oba) uses a static permittivity of 11.0.", "VASP then relaxed the perfect cell and two of the defect's structures in HSE06, on the same lattice. The perfect cell's atoms moved by up to 0.02 Å, which gained 0.13 eV, and the defect's structures were given the same moves beforehand. The valence-band top is the perfect cell's highest level, moved by r²SCAN's step from its k-point to the true top. The gap of 3.32 eV is HSE06's by our DFT code on r²SCAN's structure, plus the 0.06 eV by which relaxing widened it at the cell's k-point. These values leave out spin–orbit coupling, which hardly changes the ground state's gap.", "With r²SCAN, VASP also relaxed the states that are stable or nearly so in a larger supercell, of 280 atoms whose images lie 16.2 Å apart, and corrected them likewise. That changed their energies by +0.04 eV at +2. HSE06 wasn't run in that cell, and its energies at those charges are given the same changes.", "As the Fermi level rises through the gap, the defect's charge goes from +2 to +1, then 0. (+2/+1) is shallow: no deeper state of its electron was found, and a hydrogen-like model with a calculated band mass of 0.25 free-electron masses binds it by roughly 0.11 eV. (+1/0) is shallow: no deeper state of its electron was found, and a hydrogen-like model with a calculated band mass of 0.25 free-electron masses binds it by roughly 0.028 eV. No negative state was found to be stable in the gap.", "Counting from the valence-band top, the study from r²SCAN's energies, in HSE06's gap of 3.26 eV on r²SCAN's structure, has (+2/+1) shallow, about 0.11 eV from the conduction-band bottom by a hydrogen-like model; (+1/0) shallow, about 0.028 eV from the conduction-band bottom by a hydrogen-like model.", "At a charge of +2, it has 5 O at 1.88 to 2.28 Å, and one Zn atom has moved 1.3 Å away from it.", "In HSE06 some of the charge is in a band at a charge of +1, so that state is left out.", "The defect's own relaxation in HSE06 gained 0.03 eV at +2.", "No run was made at a negative charge, since the search stops where PBEsol shows no level of the defect's own for more electrons, so such a state isn't ruled out.", "These further numbers aren't settled. A state at a charge of +1 isn't counted, since some of the charge is in a band. If it is counted, then by HSE06's own states, at +2 and +1, (+2/+1) lies 0.04 eV inside the conduction band. The energy of so spread an electron depends on the cell. At its one k-point, the perfect crystal's lowest empty level lies 0.65 eV above the conduction-band bottom, and the electron gains up to 0.10 eV by exchange with itself.", "A shallow level's depth isn't the hybrid's own, since the model takes its mass and permittivity from the study in r²SCAN. HSE06 often makes so wide a gap too narrow, by a few tenths of an eV or, in the widest, by over 2 eV, so levels may lie further from one edge or both than is given, and one just inside the true gap may be missed."]}, "run_times": {"this_property": ["Our DFT code, HSE06 single point with band energies (28 atoms, 32 k-points, bands at 2 k-points): 2.3 min on 16 vCPUs (AMD EPYC).", "Our DFT code, r²SCAN single point with band energies (28 atoms, 64 k-points, bands at 4 k-points): 20 s on 4 vCPUs (AMD EPYC).", "Our DFT code, r²SCAN DFPT Γ-point phonons, permittivity and Born charges with their ground state (28 atoms, 54 k-points, further k-points of its own for the field's response): 2.7 min on 16 vCPUs (AMD EPYC).", "pydefect, finite-size charge corrections, 15 runs: 2 to 3 s each on 4 vCPUs, summing to 40 s.", "Its runs, timed or not, include those on the perfect crystal, and the semilocal search for the defect's structures."]}}